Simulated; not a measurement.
{"formula": "SrTe2O5", "space_group": "P2_1/c", "property": "relaxed structure and formation energy", "method": {"name": "r²SCAN", "program": "our DFT code", "known_error": "On oxides and halides in our tests, it missed measured formation enthalpies by 0.07 eV per atom and volumes by 1% on average. Its competing phases and elements may have used any of our builds. Put on one zero, their energies agreed within 0.13 meV per atom in nine of ten, but about one magnetic run in fifty ended in another state."}, "notes": ["A learned potential took the relaxation's first steps, and DFT finished it. No distortion of lower symmetry was looked for, except any that an order of spins or orbitals brings, so the crystal may be unstable against one.", "The values with spin–orbit coupling rest on a further run, with no atom moved. All the others leave it out. In our tests on six compounds, our DFT code and VASP differed by 0.01 eV per atom on average in the coupling's effect on the formation energy.", "The hull is built from a list of measured and predicted phases of these elements, in the same method. Most of those were relaxed by a learned potential and then loosely by DFT, which in a few left the potential's cell as it was.", "A label such as Te1 counts that element's sites, in the structure's order.", "The formation energy is relative to fcc Sr (ferromagnetic in r²SCAN, unlike the real metal; the moments lower that metal by about 8 meV per Sr atom), trigonal Te and O₂ molecules.", "Our list of phases has no other structure of this formula, so none was compared.", "The gap in r²SCAN is typically 20 to 30% too narrow, by our tests."], "structure": {"cell": {"a": 9.54, "b": 6.009, "c": 11.636, "beta": 115.49}, "sites": [["Sr", "4e", 0.015, 0.2118, 0.1394], ["Te", "4e", 0.267, 0.6808, 0.215], ["Te", "4e", 0.3504, 0.1328, 0.4892], ["O", "4e", 0.1133, 0.6477, 0.5943], ["O", "4e", 0.1607, 0.5187, 0.2883], ["O", "4e", 0.2051, 0.5145, 0.848], ["O", "4e", 0.2281, 0.0655, 0.5939], ["O", "4e", 0.4791, 0.6097, 0.0838]], "relaxed_in": "r²SCAN", "before_relaxation": {"source": "a guess, made by putting other elements into another crystal's structure, and relaxing or resizing it with learned potentials", "space_group": "P2_1/c", "cell": {"a": 9.619, "b": 6.042, "c": 11.554, "beta": 114.98}, "sites": [["Sr", "4e", 0.0149, 0.2206, 0.136], ["Te", "4e", 0.2644, 0.6944, 0.2178], ["Te", "4e", 0.3485, 0.1249, 0.4906], ["O", "4e", 0.1184, 0.6307, 0.5937], ["O", "4e", 0.1527, 0.5262, 0.2846], ["O", "4e", 0.2085, 0.5195, 0.8436], ["O", "4e", 0.2201, 0.0492, 0.588], ["O", "4e", 0.4794, 0.6137, 0.084]]}}, "values": {"formation_energy_eV_per_atom": -1.747, "energy_above_hull_meV_per_atom": 0, "cohesive_energy_eV_per_atom": 4.31, "band_gap_eV": 4.04, "gap_is_direct": true, "least_direct_gap_eV": 4.04, "density_g_per_cm3": 4.66, "volume_Å3_per_atom": 18.82, "magnetic_order": "none", "formation_energy_with_spin_orbit_eV_per_atom": -1.734, "band_gap_with_spin_orbit_eV": 4.03, "least_direct_gap_with_spin_orbit_eV": 4.03, "dimensions_of_bonding": 3, "is_polar": false, "nearest_neighbours_Å": {"Te–O": 1.85, "Sr–O": 2.47}, "neighbours": {"Sr": "7 O at 2.47 to 2.72 Å [1 more O at 3.44 Å]", "Te1": "3 O (1 at 1.85, 1 at 1.86 and 1 at 1.97 Å) [TeO₃ trigonal pyramid]", "Te2": "4 O at 1.86 to 2.14 Å", "O1, O2 and O3": "1 Te at 1.85 to 1.86 Å and 2 Sr at 2.47 to 2.72 Å", "O4": "2 Te at 1.97 and 2.06 Å (126° apart) and 1 Sr at 2.67 Å", "O5": "2 Te at 1.92 and 2.14 Å (103° apart)"}, "lowest_mixture_of_other_formulas": [{"formula": "Sr3Te4O11", "space_group": "P-1", "share_of_atoms": 0.75, "formation_energy_eV_per_atom": -1.963, "structure_is_from": "the Materials Project"}, {"formula": "TeO2", "space_group": "P4_32_12", "share_of_atoms": 0.25, "formation_energy_eV_per_atom": -1.056, "structure_is_from": "the Materials Project"}], "energy_above_that_mixture_meV_per_atom": -11}, "notes_on_the_results": {"notes": ["Its formula gives only the ratio of its atoms. Judged by their distances, some form Te4O10 groups.", "Through its 7 O, Sr shares edges with 3 Sr and 1 Te, and corners with 6 Te. Through its 3 O, Te1 shares an edge with 1 Sr, and corners with 3 Sr and 1 Te (Te–O–Te 126°). Through its 4 O, Te2 shares an edge with 1 Te, and corners with 3 Sr and 1 Te (Te–O–Te 126°).", "The relaxed crystal is itself among the listed phases, one built by analogy with a form of CaTe₂O₅.", "No moments survive from a start with parallel spins.", "The band gap is direct, at Γ."]}, "run_times": {"relaxation_and_ground_state": ["The learned potential PET-MAD, first guess at the structure, which DFT may not use (32 atoms): 22 s on 4 vCPUs (AMD EPYC).", "Our DFT code, r²SCAN single point, 2 runs (32 atoms): 15 s (16 k-points, spin-polarised) and 17 s (72 k-points) on 16 vCPUs (AMD EPYC).", "Our DFT code, r²SCAN single point (32 atoms, 12 k-points): 19 s on 4 vCPUs (AMD EPYC).", "Our DFT code, r²SCAN relaxation (32 atoms, 16 k-points, 10 steps): 28 s on 16 vCPUs (AMD EPYC).", "Our DFT code, r²SCAN single point with band energies, 2 runs (32 atoms, 16 k-points): 9 s (bands at 5 k-points) and 30 s (bands at 60 k-points) on 16 vCPUs (AMD EPYC).", "Our DFT code, r²SCAN+SOC single point with band energies (32 atoms, 12 k-points, bands at 12 k-points): 31 s on 16 vCPUs (AMD EPYC).", "Together these used 37 vCPU-minutes."]}}